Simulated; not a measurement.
{"formula": "FeNi4Ru", "space_group": "P-1", "property": "band gap", "method": {"name": "HSE06, without phonons or spin–orbit coupling", "program": "dft", "known_error": "In our tests HSE06 closed several narrow gaps, of up to 0.3 eV, and an optical one of 0.75 eV. A zero can also be false where the real crystal has a lower symmetry."}, "notes": ["The remaining notes are on the crystal's structure and ground state.", "r²SCAN puts the magnetic metals Cr, Fe and Co too low in energy beside many of their compounds, so one that has been made can seem unstable, most of all where that element is among its competing phases.", "r²SCAN can give a metal moments that are too large, or that the real one lacks, and can choose the wrong order."], "structure": {"cell": {"a": 4.38, "b": 5.061, "c": 6.661, "alpha": 100.6, "beta": 96.45, "gamma": 106.96}, "sites": [["Fe", "2i", 0.2395, 0.2818, 0.4211], ["Ni", "2i", 0.2491, 0.1158, 0.7456], ["Ni", "2i", 0.2516, 0.6254, 0.7368], ["Ni", "2i", 0.2501, 0.9655, 0.0861], ["Ni", "2i", 0.2545, 0.7915, 0.413], ["Ru", "2i", 0.2484, 0.4617, 0.0763]], "relaxed_in": "r²SCAN", "starting_structure": "a calculated one from the Alexandria database"}, "values": {"band_gap_eV": 0.0}, "ground_state": {"method": "r²SCAN", "program": "dft", "energy_above_hull_meV_per_atom": 105, "band_gap_eV": 0.0, "magnetic_order": "ferromagnetic"}, "notes_on_the_results": {"notes": ["Neither spin has a gap at the Fermi level in HSE06.", "HSE06's result is from a start with a U on the d or f orbitals (but none in the result), which ends 4 meV per atom below the usual start, with no atom moved."]}, "run_times": {"this_property": ["HSE06 single point with band energies, 2 runs (12 atoms, 120 k-points, bands at 16 k-points, spin-polarised): 4.8 to 7.6 min each on 16 vCPUs (Intel Xeon).", "HSE06 single point (12 atoms, 120 k-points, spin-polarised): 3.2 min on 16 vCPUs (Intel Xeon).", "Together these used 4.2 vCPU-hours."]}}